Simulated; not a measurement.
{"formula": "C12H5N5O2S6", "space_group": "P-1", "property": "spin–orbit splittings at the band edges", "method": {"name": "r²SCAN with spin–orbit coupling", "program": "dft", "known_error": "In our tests on 11 semiconductors with no atom heavier than tellurium, r²SCAN's split-off energies were typically 5% under the measured ones (in Carrier and Wei, arXiv:cond-mat/0403409), while its gaps are usually too narrow, and its spin splittings have had only one test against measurement (Sakano et al., arXiv:1205.3005)."}, "notes": ["The bands, and so the gap, were made self-consistent with spin–orbit coupling, with no atom moved.", "The crystal has an inversion, which with time reversal keeps every level twofold, so no band's spins are split.", "Coordinates of k are in the reciprocal axes of the conventional cell."], "caution": "The crystal's structure or ground state is in some doubt; see the notes after the results.", "values": {"r²SCAN_gap_without_the_coupling_eV": 0.44, "r²SCAN_gap_with_the_coupling_eV": 0.44, "valence_top_at": "near k = (−0.2, 0.17, 0.23)", "conduction_bottom_at": "near k = (0.21, 0.5, 0.67)", "valence_spin_splitting_meV": 0, "valence_spin_splitting_coefficient_α_eV_Å": 0, "conduction_spin_splitting_meV": 0, "conduction_spin_splitting_coefficient_α_eV_Å": 0}, "structure": {"cell": {"a": 7.006, "b": 8.814, "c": 13.396, "alpha": 75.82, "beta": 77.5, "gamma": 77.47}, "sites": [["C", "2i", 0.0908, 0.19, 0.2942], ["C", "2i", 0.1379, 0.0844, 0.3795], ["C", "2i", 0.1736, 0.9191, 0.2403], ["C", "2i", 0.205, 0.8002, 0.1861], ["C", "2i", 0.2414, 0.6414, 0.0436], ["C", "2i", 0.2909, 0.5323, 0.1272], ["C", "2i", 0.2733, 0.3418, 0.6853], ["C", "2i", 0.2925, 0.2315, 0.6186], ["C", "2i", 0.3007, 0.2824, 0.7922], ["C", "2i", 0.3363, 0.0646, 0.66], ["C", "2i", 0.3546, 0.1224, 0.8303], ["C", "2i", 0.3697, 1.0134, 0.766], ["H", "2i", 0.0436, 0.3167, 0.289], ["H", "2i", 0.1456, 0.113, 0.4524], ["H", "2i", 0.2395, 0.6153, 0.9689], ["H", "2i", 0.3382, 0.4064, 0.1285], ["H", "2i", 0.3779, 0.0807, 0.9103], ["O", "2i", 0.1871, 0.5268, 0.8367], ["O", "2i", 0.3174, 0.3319, 0.9501], ["N", "2i", 0.2401, 0.493, 0.6343], ["N", "2i", 0.2739, 0.3007, 0.5203], ["N", "2i", 0.2681, 0.3869, 0.8636], ["N", "2i", 0.3556, 0.9467, 0.6107], ["N", "2i", 0.4146, 0.8543, 0.7949], ["S", "2i", 0.098, 0.1185, 0.1837], ["S", "2i", 0.1689, 0.8361, 0.0569], ["S", "2i", 0.1921, 0.8853, 0.3722], ["S", "2i", 0.2381, 0.4903, 0.5143], ["S", "2i", 0.279, 0.6, 0.24], ["S", "2i", 0.4117, 0.7843, 0.6948]], "relaxed_in": "r²SCAN+rVV10", "starting_structure": "a measured one from the Crystallography Open Database"}, "ground_state": {"method": "r²SCAN+rVV10", "program": "dft", "energy_above_hull_meV_per_atom": 413, "magnetic_order": "none"}, "notes_on_the_results": {"notes": ["Without the coupling, neither edge is a threefold level that lies clear of the other bands, so no split-off energy is given.", "The remaining notes are on the crystal's structure and ground state.", "The crystal's relaxation moved far from the starting structure.", "Its volume ends 8% smaller and its cell's a ends 7% shorter than in the measured structure from which it began. The calculation leaves out thermal and zero-point expansion.", "In r²SCAN+rVV10, a gap as narrow as this crystal's is often half the real one, or less."]}, "run_times": {"this_property": ["r²SCAN single point, 2 runs (60 atoms): 9 s (18 k-points) and 18 s (72 k-points) on 16 vCPUs (AMD EPYC).", "r²SCAN single point with band energies, 2 runs (60 atoms, 32 k-points): 22 s (bands at 61 k-points) and 41 s (bands at 116 k-points) on 16 vCPUs (AMD EPYC).", "r²SCAN+SOC single point with band energies (60 atoms, 24 k-points, with a search for the band edges over many further k-points): 28 s on 16 vCPUs (AMD EPYC).", "Together these used 31 vCPU-minutes."]}}